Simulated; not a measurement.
{"series": "recombinative desorption, as the site's atoms change (reaction: Br* + H* → HBr(g); crystal: Si; face: (001)-2×1; cover of the other sites: H; site: neighbouring atoms of two dimers in one row)", "what_changes": "the site's atoms", "about": "These values are gathered from the members' own records, and the series may have further members that aren't given here. A pair of members is compared in the methods that have both. The methods disagree on it if two put it in opposite orders, each by more than any stated margin, and it's otherwise too close to tell if one is within that margin. Signs are counted likewise. A percentage is null where the mean size is within the margin. Agreement between methods doesn't show that they're right.", "quantities": [{"quantity": "the largest rise on the whole way from the reactants to the products, any desorption included, in eV", "methods_and_checks": ["Plane-wave PAW DFT on slabs in the DFT code, with no zero-point terms. A learned potential proposed the structures, r²SCAN+rVV10 converged them, and any other method is a single point on those. This sort of step missed our check against measurements. Against 6 measured barriers to the desorption of H₂ from Si, Ge and diamond, and of HCl and HBr from Ge, with zero-point terms added and the lowest of our mechanisms for each, r²SCAN+rVV10 was off by 0.33 eV on average (15% of their mean size), and too high in 4. On the same structures the error was 0.34 eV (15%) in HSE06-D3(BJ), 0.43 eV (19%) in rev-vdW-DF2, 0.49 eV (21%) in RPBE. Of 8 differences over 0.3 eV between those cases, r²SCAN+rVV10 had the right sign in 8, and was off by 0.63 eV (39%) on average. Most of the references rest on desorption peaks with an assumed prefactor, and are uncertain by about 15%. The largest misses, on diamond, are each for one mechanism. RPBE has no dispersion term, so can put a state that dispersion binds, as it does a large adsorbed molecule, far too high. The methods' agreement is therefore also counted without it."], "members": [{"member": "at neighbouring atoms of two dimers in one row (Ge–Br and Ge–H)", "note": "No saddle was found.", "r²SCAN+rVV10": 2.57, "HSE06-D3(BJ)": 2.65, "rev-vdW-DF2": 2.42, "RPBE": 2.07}, {"member": "at neighbouring atoms of two dimers in one row (Si–Br and Ge–H)", "note": "No saddle was found.", "r²SCAN+rVV10": 2.94, "HSE06-D3(BJ)": 3.0, "rev-vdW-DF2": 2.81, "RPBE": 2.44}, {"member": "at neighbouring atoms of two dimers in one row (Si–Br and Si–H)", "r²SCAN+rVV10": 3.23, "HSE06-D3(BJ)": 3.27, "rev-vdW-DF2": 3.17, "RPBE": 2.79}], "agreement": {"margin": 0.03, "all methods but RPBE": {"on_each_member's_sign": {"agree": 3, "disagree": 0}, "on_each_pair's_order": {"agree": 3, "disagree": 0}}, "all methods": {"on_each_member's_sign": {"agree": 3, "disagree": 0}, "on_each_pair's_order": {"agree": 3, "disagree": 0}}, "HSE06-D3(BJ) against r²SCAN+rVV10": {"on_each_member's_sign": {"agree": 3, "disagree": 0}, "on_each_pair's_order": {"agree": 3, "disagree": 0}, "mean_difference": 0.06, "mean_absolute_difference_as_percent_of_the_mean_size": 2.1, "mean_absolute_difference_in_changes_between_members_as_percent_of_their_mean_size": 6.1}, "rev-vdW-DF2 against r²SCAN+rVV10": {"on_each_member's_sign": {"agree": 3, "disagree": 0}, "on_each_pair's_order": {"agree": 3, "disagree": 0}, "mean_difference": -0.113, "mean_absolute_difference_as_percent_of_the_mean_size": 3.9, "mean_absolute_difference_in_changes_between_members_as_percent_of_their_mean_size": 13.6}, "RPBE against r²SCAN+rVV10": {"on_each_member's_sign": {"agree": 3, "disagree": 0}, "on_each_pair's_order": {"agree": 3, "disagree": 0}, "mean_difference": -0.48, "mean_absolute_difference_as_percent_of_the_mean_size": 16.5, "mean_absolute_difference_in_changes_between_members_as_percent_of_their_mean_size": 9.1}}}, {"quantity": "the reaction energy, in eV", "methods_and_checks": ["Plane-wave PAW DFT on slabs in the DFT code, with no zero-point terms. A learned potential proposed the structures, r²SCAN+rVV10 converged them, and any other method is a single point on those. This sort of step missed our check against measurements. Against 6 measured barriers to the desorption of H₂ from Si, Ge and diamond, and of HCl and HBr from Ge, with zero-point terms added and the lowest of our mechanisms for each, r²SCAN+rVV10 was off by 0.33 eV on average (15% of their mean size), and too high in 4. On the same structures the error was 0.34 eV (15%) in HSE06-D3(BJ), 0.43 eV (19%) in rev-vdW-DF2, 0.49 eV (21%) in RPBE. Of 8 differences over 0.3 eV between those cases, r²SCAN+rVV10 had the right sign in 8, and was off by 0.63 eV (39%) on average. Most of the references rest on desorption peaks with an assumed prefactor, and are uncertain by about 15%. The largest misses, on diamond, are each for one mechanism. RPBE has no dispersion term, so can put a state that dispersion binds, as it does a large adsorbed molecule, far too high. The methods' agreement is therefore also counted without it."], "members": [{"member": "at neighbouring atoms of two dimers in one row (Ge–Br and Ge–H)", "r²SCAN+rVV10": 2.57, "HSE06-D3(BJ)": 2.65, "rev-vdW-DF2": 2.42, "RPBE": 2.07}, {"member": "at neighbouring atoms of two dimers in one row (Si–Br and Ge–H)", "r²SCAN+rVV10": 2.94, "HSE06-D3(BJ)": 3.0, "rev-vdW-DF2": 2.81, "RPBE": 2.44}, {"member": "at neighbouring atoms of two dimers in one row (Si–Br and Si–H)", "r²SCAN+rVV10": 3.23, "HSE06-D3(BJ)": 3.27, "rev-vdW-DF2": 3.17, "RPBE": 2.79}], "agreement": {"margin": 0.03, "all methods but RPBE": {"on_each_member's_sign": {"agree": 3, "disagree": 0}, "on_each_pair's_order": {"agree": 3, "disagree": 0}}, "all methods": {"on_each_member's_sign": {"agree": 3, "disagree": 0}, "on_each_pair's_order": {"agree": 3, "disagree": 0}}, "HSE06-D3(BJ) against r²SCAN+rVV10": {"on_each_member's_sign": {"agree": 3, "disagree": 0}, "on_each_pair's_order": {"agree": 3, "disagree": 0}, "mean_difference": 0.06, "mean_absolute_difference_as_percent_of_the_mean_size": 2.1, "mean_absolute_difference_in_changes_between_members_as_percent_of_their_mean_size": 6.1}, "rev-vdW-DF2 against r²SCAN+rVV10": {"on_each_member's_sign": {"agree": 3, "disagree": 0}, "on_each_pair's_order": {"agree": 3, "disagree": 0}, "mean_difference": -0.113, "mean_absolute_difference_as_percent_of_the_mean_size": 3.9, "mean_absolute_difference_in_changes_between_members_as_percent_of_their_mean_size": 13.6}, "RPBE against r²SCAN+rVV10": {"on_each_member's_sign": {"agree": 3, "disagree": 0}, "on_each_pair's_order": {"agree": 3, "disagree": 0}, "mean_difference": -0.48, "mean_absolute_difference_as_percent_of_the_mean_size": 16.5, "mean_absolute_difference_in_changes_between_members_as_percent_of_their_mean_size": 9.1}}}]}